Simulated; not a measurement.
{"formula": "La4Co3O10", "space_group": "P2_1/c", "property": "surface energy and work function", "of": {"face": "(1 0 -1)", "termination": "half a plane of Co, with O at 0.32 Å beneath it as cut"}, "method": {"name": "r²SCAN on a slab", "program": "dft", "known_error": "In our r²SCAN tests on four faces of Fe and Ni, work functions were 0.25 to 1.0 eV too low, and Fe's mean surface energy matched measurement; other magnets' are untested."}, "notes": ["The slab was started in the crystal's magnetic order, and no other was tried at the face.", "The surface stress is rough: in our test on one face of a metal, it went from 0.8 to 1.9 N/m with the mesh and the thickness.", "The moments are sizes, for each element's outermost atoms, however deep those lie. Each is within a sphere whose radius is about 0.4 of its atom's shortest bond, so a change in that bond at the face changes the value by that alone.", "The cut leaves half of one plane on each side, and a face that ends in a whole plane can have very different values.", "The slab's atoms weren't shaken in DFT, so any distortion that orders the orbitals at the face may have been missed. In our tests with a U on six faces whose ions have a choice of orbitals, shaking lowered two surface energies, by 12 and 23%.", "The slab is bare and stoichiometric. A learned potential (PET-OMat) chose its cut and starting positions, from which r²SCAN relaxed it. A reconstruction may have been missed, and no other thickness was tried.", "The remaining notes are on the crystal's structure and ground state.", "Without a U, r²SCAN can turn an insulating oxide or halide with moments into a metal.", "r²SCAN can give a metal moments that are too large, or that the real one lacks, and can choose the wrong order.", "r²SCAN puts the magnetic metals Cr, Fe and Co too low in energy beside many of their compounds, so this crystal's energy above the hull may be too high."], "caution": "Some of these results are doubtful; see the notes after them.", "structure": {"cell": {"a": 14.528, "b": 5.457, "c": 5.36, "beta": 101.16}, "sites": [["La", "4e", 0.1346, 0.0002, 0.5482], ["La", "4e", 0.3989, 0.0113, 0.6972], ["Co", "2a", 0, 0, 0], ["Co", "4e", 0.2766, 0.5016, 0.6329], ["O", "4e", 0.0189, 0.2161, 0.7249], ["O", "4e", 0.1325, 0.5614, 0.5711], ["O", "4e", 0.2662, 0.2494, 0.8769], ["O", "4e", 0.2926, 0.7497, 0.3913], ["O", "4e", 0.4354, 0.043, 0.2158]], "relaxed_in": "r²SCAN", "starting_structure": "a calculated one from the Materials Project", "slab": {"atoms": 136, "thickness_A": 10.6, "surface_cell": {"a": 5.46, "b": 28.96, "gamma": 90.0}}}, "values": {"surface_energy_J_per_m2": 1.44, "work_function_eV": null, "tensile_surface_stress_averaged_over_directions_N_per_m": 0.8, "outer_atoms_move_out_from_slab_middle_A": {"Co": -0.27}, "moment_within_spheres_of_topmost_atoms_μB": {"Co": 2.12}, "their_moment_within_spheres_in_the_crystal_μB": {"Co": 0.11}}, "ground_state": {"method": "r²SCAN", "program": "dft", "energy_above_hull_meV_per_atom": 4, "magnetic_order": "ferromagnetic"}, "notes_on_the_results": {"notes": ["The crystal has next to no gap, but the slab has one of 0.31 eV, and its Fermi level is taken at the middle of that. So its levels are unreliable, and aren't given as values.", "Relaxing moves O atoms by up to 2.4 Å, so the values are of a face that has rearranged, and may no longer end as it was cut.", "The cut breaks 22.8 La–O (2.39 to 2.98 Å) and 8.9 Co–O (1.92 to 1.95 Å) bonds per nm², besides 2.5 La–O (3.15 Å) contacts, for the two new faces together.", "In r²SCAN+U (U = 2.3 eV on Co) the crystal is a metal. Here it's relaxed and cut without the U, which our slabs keep only for closed shells, or for magnets with a clear gap. The slab's d or f electrons may still have settled in other orbitals than the crystal's, which isn't checked directly.", "Another cut of this face gives 1.42 J/m².", "The remaining notes are on the crystal's structure and ground state.", "The crystal's relaxation began in space group P2_1/c with 68 atoms in the primitive cell, and ended within 0.03 Å of a smaller cell in that group."]}, "run_times": {"this_property": ["The learned potential PET-OMat, first guess at the structure, which DFT may not use (68 atoms): 10 s on 4 vCPUs (Intel Xeon).", "The learned potential PET-OMat, screening and relaxations of candidate slabs, 6 runs: from 11 s (at most 96 atoms) to 8.3 min (at most 153 atoms, 4 faces) on 16 vCPUs, summing to 18 min.", "r²SCAN relaxation in a fixed cell, 2 runs (spin-polarised, cell with vacuum): 3.8 min (68 atoms, 49 k-points, 8 steps) and 38 min (136 atoms, 14 k-points, 12 steps) on 16 vCPUs (AMD EPYC).", "r²SCAN relaxation in a fixed cell, 3 runs (136 atoms, 14 k-points, spin-polarised, cell with vacuum): from 12 min (8 steps) to 33 min (14 steps) on 32 vCPUs, summing to 63 min.", "r²SCAN single point, 5 runs (spin-polarised): from 5.2 min (68 atoms, 264 k-points) to 17 min (136 atoms, 20 k-points, cell with vacuum) on 16 vCPUs (AMD EPYC), summing to 41 min.", "r²SCAN single point, 3 runs (136 atoms, spin-polarised, cell with vacuum): from 8.6 min to 14 min (both of those: 22 k-points) on 32 vCPUs, summing to 33 min.", "r²SCAN single point with band energies (136 atoms, 20 k-points, bands at 14 k-points, spin-polarised, cell with vacuum): 21 min on 16 vCPUs (AMD EPYC).", "Together these used 84 vCPU-hours.", "These runs were for 5 cuts of its faces together."]}}